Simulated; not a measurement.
{"formula": "Pd8AsP2", "space_group": "C2/m", "property": "orbital make-up of the electronic states", "method": {"name": "r²SCAN, with Löwdin's projections of the states", "program": "our DFT code", "known_error": "In our tests on 61 crystals, our DFT code and VASP agreed within 0.05 eV on a centre and 1 point on a share nine times in ten, but another choice of orbitals often changes a share by 10 to 60% of itself, and typically moves a centre by 0.1 eV, or by 0.3 for an early metal's d and 0.7 for a metal's p."}, "notes": ["Our DFT code projects the states on free atoms' orbitals, made orthogonal by Löwdin's method, and our own script averages over energy, so counts and shares are approximate.", "A shell's centre is the mean energy of the middle 80% of its filled states, over all its element's atoms, and its marks are the means around their 10% and 90% points. Its count includes its share of the bonds, so a formally empty shell has one too.", "Energies are from the Fermi level, and states are counted down to −12 eV, or −17 for As 4s, As 4p and P 3p. A shell may have gaps between its marks, so its centre is a mean and needn't be a level. Weight in a distant band can pull a mark far out, and the centre too.", "Densities of states are of both spins, and are converged to about 5%, except beside narrow peaks and in dips. Those at the Fermi level are averaged over about 0.1 eV, so beside a steep edge they take in its tail.", "The rest of the states lies in shells that aren't named, such as most elements' outer s, or in no orbital, as between the atoms. Most metals' empty p shells aren't projected on, so their neighbours' counts and shares take in part of that weight."], "structure": {"cell": {"a": 14.733, "b": 4.011, "c": 5.915, "beta": 111.48}, "sites": [["Pd", "4i", 0.0897, 0, 0.4625], ["Pd", "4i", 0.18, 0, 0.9739], ["Pd", "4i", 0.3019, 0, 0.6749], ["Pd", "4i", 0.4598, 0, 0.1992], ["As", "2a", 0, 0, 0], ["P", "4i", 0.3241, 0, 0.3133]], "relaxed_in": "r²SCAN", "starting_structure": "a calculated one from the Alexandria database"}, "values": {"filled_shells": {"Pd 4d": {"electrons_per_atom": 9.2, "centre_eV": -3.29, "lower_mark_eV": -5.6, "upper_mark_eV": -1.4}, "As 4s": {"electrons_per_atom": 1.6, "centre_eV": -12.16, "lower_mark_eV": -13.0, "upper_mark_eV": -4.8}, "As 4p": {"electrons_per_atom": 3.5, "centre_eV": -4.81, "lower_mark_eV": -6.8, "upper_mark_eV": -1.0}, "P 3p": {"electrons_per_atom": 3.4, "centre_eV": -5.49, "lower_mark_eV": -7.1, "upper_mark_eV": -1.1}}, "states_at_the_fermi_level_per_eV_per_atom": 0.31, "mean_states_per_eV_per_atom_in_ranges_from_the_fermi_level": {"−1.5 to 0 eV": 0.66, "−0.3 to 0 eV": 0.35, "0 to 0.3 eV": 0.28, "0 to 1.5 eV": 0.4}, "shares_at_the_fermi_level_percent": {"Pd 4d": 53, "P 3p": 22, "As 4p": 9, "As 4s": 2, "the rest": 14}, "states_at_the_fermi_level_per_eV_per_atom_of_its_element": {"Pd 4d": 0.23, "As 4s": 0.061, "As 4p": 0.3, "P 3p": 0.38}}, "ground_state": {"method": "r²SCAN", "program": "our DFT code", "energy_above_hull_meV_per_atom": 31, "magnetic_order": "none"}, "notes_on_the_results": {"notes": ["Within 1.5 eV of the Fermi level the density of states, per eV and atom and averaged over about 0.1 eV, is highest (1.51) at the lower end of that range. Within 1.5 eV of the Fermi level it is lowest (0.27) at +0.15 eV."]}, "run_times": {"this_property": ["Our DFT code, r²SCAN single point with density of states (11 atoms, 567 k-points, 3,468-point k-mesh for the density of states): 74 s on 16 vCPUs (AMD EPYC)."]}}